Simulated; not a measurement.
{"formula": "Y2RuPt3Si4", "space_group": "P-4m2", "property": "plasma frequency and Fermi velocity", "method": {"name": "r²SCAN", "program": "The DFT code and BoltzTraP2 26.3.1", "known_error": "In our tests on 28 metals, its plasma frequencies missed the measured ones by 13% in the median and were mostly too high, most of all in the magnets Fe and FeSn, at 1.7 and 2.6 times the measured."}, "notes": ["BoltzTraP2 interpolated the bands from 126 irreducible k-points. The sums over the Fermi surface are at 300 K, without spin–orbit coupling. The plasma frequency is Drude's, unscreened. All electrons are taken to have one mean free path λ, which isn't calculated. Correlations that make electrons heavier are left out."], "values": {"plasma_frequency_eV": 3.95, "rms_fermi_velocity_1e5_m_per_s": 5.97, "resistivity_times_mean_free_path_1e-16_ohm_m2": 19.2, "lowest_plasma_frequency_eV": 1.99, "highest_plasma_frequency_eV": 4.63, "resistivity_times_mean_free_path_along_best_axis_1e-16_ohm_m2": 14.0, "resistivity_times_mean_free_path_along_worst_axis_1e-16_ohm_m2": 76.8}, "structure": {"cell": {"a": 4.12, "c": 9.936}, "sites": [["Y", "2g", 0, 0.5, 0.2531], ["Ru", "1a", 0, 0, 0], ["Pt", "1b", 0.5, 0.5, 0], ["Pt", "2g", 0, 0.5, 0.6282], ["Si", "1c", 0.5, 0.5, 0.5], ["Si", "1d", 0, 0, 0.5], ["Si", "2g", 0, 0.5, 0.8708]], "relaxed_in": "r²SCAN", "starting_structure": "a calculated one from the Alexandria database"}, "ground_state": {"method": "r²SCAN", "program": "dft", "energy_above_hull_meV_per_atom": 0, "magnetic_order": "none"}, "notes_on_the_results": {"notes": ["The plasma frequency is 4.63 eV in the ab plane and 1.99 along c, with a root mean square of 3.95. On their own k-mesh, these sums have 0.28 states per eV and atom at the Fermi level.", "The resistivity times λ is 14.0 × 10⁻¹⁶ Ω m² in the ab plane and 76.8 along c, with a harmonic mean of 19.2."]}, "run_times": {"this_property": ["r²SCAN single point with band energies (10 atoms, 256 k-points, bands at 56 k-points): 21 s on 4 vCPUs (AMD EPYC).", "r²SCAN single point with band energies, 2 runs (10 atoms, 256 k-points): 15 s (bands at 126 k-points) and 23 s (bands at 320 k-points) on 16 vCPUs (AMD EPYC).", "BoltzTraP2, band interpolation and Boltzmann transport, 2 runs (10 atoms, 5 bands): 3 s (56 irreducible k-points) and 3 s (126 irreducible k-points) on 4 vCPUs (Intel Xeon).", "Together these used 12 vCPU-minutes."]}}